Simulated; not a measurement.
{"material": "amorphous Hf₅₄La₄₆ oxide", "family": "optical oxide films and glasses", "design": {"base": "Hf", "second": "La", "second_percent": 46, "third": null, "third_percent": 0, "fourth": null, "fourth_percent": 0}, "nominal_atomic_percent": {"Hf": 19.49, "La": 16.61, "O": 63.9}, "method": "One cell of this glass, which learned potentials quenched from the melt and DFT then relaxed. One cell's values scatter about the glass's. Springs kept the hot anions from pairing. So fast a quench leaves more disorder than a real glass has, and the composition may really crystallise or unmix. VASP then calculated the cells in r²SCAN+rVV10 at one k-point, without spin. A cell counts as relaxed if no force is over 0.15 eV/Å. A learned potential proposes how the ions follow a strain or a field, and directions in which it slides are pinned. That can leave one cell's modulus a fifth too high. The moduli are Voigt's averages, an upper bound. Neighbours are counted within 1.32 times the cation's usual distance to its three nearest anions, and their means are over the cations. The mean bond length averages each kind of bond's median. The formation energy is from the elements' crystals and molecules, whose runs had their own cutoff and k-meshes, with no correction. The electrons' responses are plain r²SCAN's. The spectrum is of independent electrons on a finer mesh, with the empty bands raised by HSE06's shift. Tauc's line is fitted where α is 30,000 to 200,000 per cm, and no gap is given where it ends well below the cells' lowest transitions. The index is at 633 nm, from ε∞ in a finite field, with that spectrum's dispersion.", "check_against_measurements": {"summary": "Against measurements on dense films and bulk glasses of oxides and oxynitrides, this method's mean error, and its root-mean-square error in a change, were: density 1% low and 5% (45 cases); Young's modulus 18% low and 21% (29 cases); index 1% high and 3% (34 cases); dielectric constant κ 3% low and 37% (76 cases); Tauc gap 13% low and 23% (31 cases, and 1 with no value). Over amorphous materials of all sorts, they were 1% high and 2% for 50 bond lengths, and 1% high and 13% for 53 coordination numbers. No formation energy or thermal conductivity was compared.", "properties": {"density": {"bar": "met", "least_change_taken_as_resolved": "12%"}, "Young's modulus": {"bar": "missed, with an error in a change of 21% (23% among films), against a bar of 11% and 64% for predicting no change", "least_change_taken_as_resolved": "26%"}, "refractive index": {"bar": "missed, with an error in a change of 4.1% among films, against a bar of 3.5% and 19% for predicting no change", "least_change_taken_as_resolved": "7%"}, "dielectric constant κ": {"bar": "missed, with an error in a change of 37% (45% among films), against a bar of 15% and 90% for predicting no change", "least_change_taken_as_resolved": "57%"}, "Tauc gap": {"bar": "missed, with an error in a change of 23%, against a bar of 9% and 39% for predicting no change", "least_change_taken_as_resolved": "26%"}, "mean bond length": {"bar": "missed, with an error in a change of 2.7% among films, against a bar of 2% and 22% for predicting no change", "least_change_taken_as_resolved": "4%"}, "mean coordination number": {"bar": "missed, with an error in a change of 13% (15% among films), against a bar of 10% and 69% for predicting no change", "least_change_taken_as_resolved": "17%"}}}, "known_limit": "In the comparison with measurements, five of nine films with much La or Zr had a calculated κ of 1.6 to 1.8 times the measured one, though two of LaLuO₃ had a third too little. So a rise in κ that comes from adding either may not be real.", "atoms_in_the_cell": {"Hf": 19, "La": 16, "O": 62}, "density_g_per_cm3": 7.803, "youngs_modulus_gpa": 106.462, "mean_coordination": 6.514, "mean_bond_length_angstrom": 2.301, "formation_energy_ev_per_atom": -3.759, "bulk_modulus_gpa": 93.877, "shear_modulus_gpa": 40.604, "failures": [], "structure_from_the_learned_potential": {"cubic_cell_side_angstrom": 11.284, "positions_angstrom": {"Hf": [[2.039, 6.2, 0.324], [5.038, 8.522, 9.901], [0.015, 0.295, 8.753], [2.282, 5.987, 3.581], [8.152, 5.586, 5.381], [6.767, 9.507, 1.149], [8.732, 0.472, 1.737], [7.677, 3.336, 2.043], [6.586, 5.309, 8.538], [0.481, 5.664, 6.153], [1.09, 0.037, 2.715], [5.236, 0.84, 2.47], [10.353, 9.279, 11.18], [9.989, 10.955, 6.071], [1.747, 9.782, 5.496], [5.185, 2.746, 8.269], [8.023, 6.605, 0.495], [10.11, 6.192, 9.453], [10.226, 3.029, 7.567]], "La": [[4.625, 10.571, 7.124], [2.994, 2.503, 5.14], [7.844, 1.101, 9.465], [3.076, 0.169, 10.609], [10.605, 3.278, 0.123], [7.926, 8.689, 7.997], [4.34, 6.791, 6.301], [3.598, 8.795, 2.112], [10.732, 8.188, 3.202], [2.117, 3.905, 8.651], [10.671, 2.865, 4.076], [5.47, 5.561, 3.11], [4.694, 3.929, 0.002], [7.118, 2.136, 5.504], [7.066, 8.747, 4.349], [1.463, 8.213, 8.482]], "O": [[8.701, 9.481, 5.845], [2.776, 0.074, 5.801], [6.943, 8.159, 10.882], [9.487, 7.891, 1.14], [0.291, 9.818, 1.477], [2.135, 9.741, 3.506], [10.121, 1.774, 9.496], [3.49, 9.634, 9.127], [9.772, 5.418, 0.095], [8.94, 10.646, 11.231], [0.437, 10.008, 7.106], [0.589, 10.036, 9.981], [5.039, 1.386, 4.37], [6.116, 4.1, 6.917], [1.079, 7.258, 4.869], [9.699, 8.205, 9.602], [11.229, 10.475, 4.416], [7.541, 1.534, 3.025], [4.416, 1.934, 10.058], [5.834, 8.908, 6.271], [3.462, 2.495, 7.351], [8.006, 6.065, 9.792], [5.546, 7.075, 8.534], [10.651, 1.064, 2.05], [9.794, 4.406, 5.955], [8.369, 2.519, 7.568], [6.358, 6.501, 4.969], [6.213, 9.935, 8.964], [3.48, 7.317, 10.872], [4.842, 9.636, 0.317], [3.178, 0.365, 1.804], [11.123, 1.301, 6.987], [8.466, 2.205, 0.49], [3.398, 5.452, 1.828], [2.144, 6.016, 7.288], [5.495, 2.812, 1.871], [0.856, 3.711, 6.681], [0.843, 4.745, 4.19], [10.793, 4.286, 9.065], [1.334, 7.049, 2.028], [9.082, 6.943, 4.358], [9.21, 1.212, 5.12], [1.53, 1.394, 9.481], [1.993, 4.291, 11.044], [6.896, 5.014, 1.116], [3.86, 7.353, 3.875], [9.306, 10.865, 8.117], [7.92, 6.236, 7.254], [6.094, 1.143, 7.501], [6.625, 3.516, 9.635], [7.405, 4.145, 4.012], [8.311, 9.972, 2.551], [6.627, 0.254, 0.965], [1.372, 1.74, 3.699], [2.962, 8.684, 6.618], [10.832, 6.733, 7.575], [9.608, 3.759, 2.291], [3.659, 4.838, 4.629], [5.517, 10.053, 2.863], [4.428, 4.639, 9.01], [0.647, 6.827, 10.265], [6.656, 7.599, 2.095]]}}, "structure_relaxed_by_dft": {"cubic_cell_side_angstrom": 11.202, "positions_angstrom": {"Hf": [[1.946, 6.215, 0.282], [5.037, 8.362, 9.817], [10.648, 0.445, 9.246], [2.343, 5.905, 3.494], [8.273, 5.538, 5.391], [6.75, 9.315, 1.199], [8.908, 0.404, 1.634], [7.717, 3.252, 2.084], [6.777, 5.053, 8.2], [0.607, 5.546, 6.081], [1.137, 0.097, 2.676], [5.109, 0.722, 2.379], [10.542, 8.949, 11.002], [10.151, 10.936, 6.169], [1.812, 9.491, 5.308], [4.881, 2.661, 8.322], [8.056, 6.471, 0.432], [9.733, 6.167, 8.981], [9.983, 2.944, 7.268]], "La": [[4.519, 10.562, 7.088], [2.901, 2.438, 5.263], [7.254, 0.948, 9.781], [2.856, 0.144, 10.466], [10.451, 3.371, 11.162], [7.843, 8.83, 7.802], [4.272, 6.547, 6.351], [3.606, 8.616, 2.029], [10.629, 8.242, 3.167], [1.747, 3.529, 8.69], [10.643, 2.9, 3.866], [5.537, 5.505, 3.206], [4.786, 3.956, 0.104], [7.029, 2.123, 5.441], [7.05, 8.682, 4.355], [1.474, 8.195, 8.358]], "O": [[8.717, 9.691, 5.632], [2.822, 11.134, 5.509], [6.891, 7.998, 10.829], [9.424, 7.841, 1.134], [0.201, 9.855, 1.424], [1.98, 9.496, 3.293], [9.362, 2.075, 9.156], [3.496, 9.554, 9.075], [9.81, 5.589, 10.992], [9.357, 10.789, 10.885], [0.42, 9.627, 6.755], [0.641, 10.046, 9.748], [5.063, 1.338, 4.256], [5.325, 4.133, 6.983], [1.215, 7.169, 4.853], [9.463, 8.114, 9.472], [0.002, 10.643, 4.326], [8.111, 1.557, 3.166], [4.656, 1.565, 10.164], [5.924, 9.023, 6.278], [3.211, 1.842, 7.616], [7.783, 5.798, 9.745], [5.554, 6.83, 8.435], [10.739, 1.224, 1.943], [10.003, 4.53, 5.706], [7.999, 3.746, 7.028], [6.415, 6.386, 5.199], [6.192, 9.927, 9.005], [3.538, 7.213, 10.761], [4.863, 9.536, 0.304], [3.167, 0.296, 1.745], [11.182, 1.164, 7.46], [8.377, 2.135, 0.529], [3.427, 5.424, 1.722], [2.214, 5.693, 7.282], [5.637, 2.655, 1.878], [0.817, 3.417, 6.487], [0.968, 4.655, 4.12], [10.615, 4.328, 8.677], [1.337, 7.004, 2.026], [9.009, 6.983, 4.308], [9.376, 1.655, 5.698], [0.916, 1.607, 10.149], [1.453, 4.407, 10.972], [6.9, 4.944, 1.156], [3.926, 7.261, 3.865], [9.182, 10.752, 8.044], [8.28, 6.316, 7.34], [6.126, 1.25, 7.485], [6.452, 3.474, 9.482], [7.442, 4.115, 4.057], [8.377, 9.847, 2.46], [6.755, 0.175, 0.99], [1.503, 1.814, 3.635], [3.047, 8.576, 6.572], [10.946, 6.782, 7.437], [9.57, 3.989, 2.129], [3.7, 4.714, 4.535], [5.512, 9.949, 2.85], [3.83, 4.132, 9.328], [0.653, 7.382, 10.455], [6.587, 7.505, 2.176]]}}, "run_times": ["melt and quench on the learned potential PET-MAD-S 1.6 (with VASP's single points, to correct its pressure), 6 runs (97 atoms): 4,872 to 12,311 s each on 4 vCPUs (AMD EPYC, Intel Xeon).", "r²SCAN+rVV10 relaxation in VASP, 6 runs (97 atoms): 567 to 5,102 s each on 16 vCPUs (AMD EPYC, Intel Xeon).", "r²SCAN response to a field in VASP, 4 runs (97 atoms): 1,496 to 4,645 s each on 16 vCPUs (AMD EPYC, Intel Xeon).", "r²SCAN+rVV10 force constants in VASP, 4 runs (97 atoms): 1,140 to 1,672 s each on 16 vCPUs (AMD EPYC, Intel Xeon).", "r²SCAN+rVV10 elastic constants in VASP, 6 runs (97 atoms): 1,439 to 3,985 s each on 16 vCPUs (AMD EPYC, Intel Xeon).", "HSE06 levels in VASP, 4 runs (97 atoms): 322 to 660 s each on 16 vCPUs (AMD EPYC, Intel Xeon).", "r²SCAN optical spectrum in VASP, 4 runs (97 atoms): 1,257 to 1,383 s each on 16 vCPUs (AMD EPYC)."]}